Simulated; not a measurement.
{"formula": "SrTeO4", "space_group": "Pbcn", "property": "point defect", "of": {"defect": "Cl on O's site", "site": ["O", "8d", 0.2143, 0.3333, 0.1314]}, "method": {"name": "HSE06 supercell at one k-point, with the atoms held where r²SCAN left them after a search in PBEsol, and corrected for its size", "program": "VASP 6.6.1, with our DFT code for the band gap and the permittivities, and pydefect 0.10.1 for the correction", "known_error": "Twenty donors' levels were 0.13 eV from measured ones on average, but the eight deeper than 0.1 eV were 0.3 off and the worst 1.2."}, "notes": ["Charges from +1 to −1 were calculated, in a supercell of 96 atoms whose images lie 11.2 Å apart. There, at one mean-value k-point, away from Γ, VASP relaxed twelve defect structures with PBEsol, and then, with r²SCAN, the best at each charge that the defect held. A relaxation stops, often at its first step in the second functional, once it is predicted to gain under 4 meV more in the first or 8 meV in the second, and that gain is counted. One that runs out of steps may have up to 50 meV left. The size correction (after Kumagai and Oba) uses a static permittivity of 7.2 to 12.7 by axis. Of two sites it is on the one that is lowest at a charge of +1, by 1.02 eV in PBEsol. Its other charges were started only there, and on another site its levels may differ.", "VASP then ran HSE06 on three of the defect's structures and on the perfect cell, with the atoms held. Those are the states that were stable in r²SCAN or might become so, and the hybrid hasn't tested any other charge. The valence-band top is the perfect cell's highest level, moved by r²SCAN's step from its k-point to the true top, and the gap of 4.3 eV is HSE06's by our DFT code. These values leave out spin–orbit coupling, which hardly changes the ground state's gap.", "Only the nearest neighbours are listed, so longer bonds may be left out.", "The remaining notes are on the crystal's structure and ground state.", "The gap in r²SCAN is typically 20 to 30% too narrow, by our tests."], "caution": "Some of these results are doubtful; see the notes after them.", "values": {"host_band_gap_eV": 4.32, "stable_charges": [1, -1], "transition_levels": [{"charges": "+1/-1", "above_valence_band_eV": 2.81, "below_conduction_band_eV": 1.51}]}, "structure": {"cell": {"a": 5.6, "b": 13.15, "c": 5.03}, "sites": [["Sr", "4c", 0, 0.1664, 0.25], ["Te", "4c", 0, 0.4302, 0.25], ["O", "8d", 0.1874, 0.4577, 0.5724], ["O", "8d", 0.2143, 0.3333, 0.1314]], "relaxed_in": "r²SCAN", "starting_structure": "a measured one from the Crystallography Open Database"}, "ground_state": {"method": "r²SCAN", "program": "our DFT code", "energy_above_hull_meV_per_atom": 0, "magnetic_order": "none"}, "notes_on_the_results": {"notes": ["As the Fermi level rises through the gap, the defect's charge goes from +1 to −1. (+1/−1) lies 2.81 eV above the valence-band top and 1.51 eV below the conduction-band bottom. It takes more than one electron at once (negative U), and there the charge 0 lies 0.10 eV higher.", "Counting from the valence-band top, the study from r²SCAN's energies, in the same gap, has (+1/−1) at 2.81 eV.", "At a charge of +1, it has 1 Te at 2.42 Å, 3 Sr at 2.85 to 3.20 Å and 1 O at 2.87 Å, where O had 1 Te at 1.85 Å, 2 Sr at 2.50 to 2.57 Å and 1 O at 2.76 Å, and lies 0.5 Å off the site. At a charge of −1, it has 3 Sr at 2.83 to 2.96 Å, 6 O at 2.86 to 3.36 Å and 1 Te at 3.01 Å, where O had 1 Te at 1.85 Å, 2 Sr at 2.50 to 2.57 Å and 2 O at 2.76 to 3.36 Å, and lies 1.2 Å off the site.", "HSE06 often makes so wide a gap too narrow, by a few tenths of an eV or, in the widest, by over 2 eV, so levels may lie further from one edge or both than is given, and one just inside the true gap may be missed."]}, "run_times": {"this_property": ["Our DFT code, r²SCAN single point (24 atoms, 24 k-points): 13 s on 4 vCPUs (Intel Xeon 6975P-C).", "Our DFT code, HSE06 single point with band energies (24 atoms, 18 k-points, bands at 1 k-point): 83 s on 16 vCPUs (AMD EPYC).", "Our DFT code, r²SCAN single point with band energies (24 atoms, 64 k-points, bands at 4 k-points): 21 s on 4 vCPUs (AMD EPYC).", "Our DFT code, r²SCAN DFPT Γ-point phonons, permittivity and Born charges with their ground state (24 atoms, 24 k-points, further k-points of its own for the field's response): 5.6 min on 4 vCPUs (Intel Xeon Platinum 8259CL).", "pydefect, finite-size charge corrections, 13 runs: 2 to 3 s each on 4 vCPUs (AMD EPYC), summing to 37 s.", "Its runs, timed or not, include those on the perfect crystal, and the semilocal search for the defect's structures."]}}